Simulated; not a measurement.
{"formula": "Dy3Ga5O12", "space_group": "Ia-3d", "property": "the electronic and static permittivities, Born charges and optical vibrations at Γ", "method": {"name": "the dielectric response, starting from the crystal as relaxed in HSE06", "program": "our DFT code", "run_in": "HSE06", "as_run": ["Our DFT code calculated the response to a field and the vibrations at Γ by perturbation theory in HSE06, for the relaxed crystal. The force constants come from a coarser k-mesh than usual, and are corrected by the change that r²SCAN shows between the two."], "by_quantity": ["birefringence: HSE06, of the electrons alone, at long wavelengths; in size", "refractive index: HSE06, of the electrons alone, at long wavelengths"], "in_general": "Perturbation theory gives the electronic permittivity and, except in most magnets, the Born charges. Where it can't take the ground state's functional, another stands in. Harmonic vibrations give the ions' part. Against measurements, r²SCAN's electronic permittivity was typically 5% off (HSE06's 2%), at worst 31% high or 66% low, and the top frequency 3%. Across 120 crystals, r²SCAN's static permittivity was typically 4% off below 20, and 21% above. Our DFT code gives the electrons' response and force constants. A repeat uses VASP. Our own scripts take slopes where runs give only forces or Berry phases, impose symmetry and sum rules, find the modes, and apply Gonze and Lee's formulas.", "caveats": ["Our PAW files hold the 4f electrons of Dy in the core, as those of a trivalent ion, so its 4f moments and levels are left out unless a method treats that shell by name."]}, "notes": ["Our DFT code calculated the response to a field and the vibrations at Γ by perturbation theory in HSE06, for the relaxed crystal. The force constants come from a coarser k-mesh than usual, and are corrected by the change that r²SCAN shows between the two."], "structure": {"cell": {"a": 12.272}, "sites": [["Dy", "24c", 0.125, 0, 0.25], ["Ga", "16a", 0, 0, 0], ["Ga", "24d", 0.375, 0, 0.25], ["O", "96h", 0.0274, 0.0553, 0.6501]], "relaxed_in": "HSE06", "starting_structure": "a measured one from the Crystallography Open Database"}, "values": {"electronic_permittivity": 3.67, "static_permittivity": 12.7, "refractive_index": 1.917, "birefringence": 0, "lowest_optical_vibration_at_Γ_in_cm⁻¹": 83, "highest_vibration_at_Γ_without_the_longitudinal_shift_in_cm⁻¹": 756, "highest_vibration_at_Γ_with_the_longitudinal_shift_in_cm⁻¹": 756}, "notes_on_the_results": {"notes": ["Electronic permittivity ε∞, with the ions held: 3.67. Well below the gap and above the vibrations, the mean gives a refractive index of 1.917.", "Born charges in e, as means over directions: Dy +3.79, Ga1 +3.35, Ga2 +2.79 (principal values +2.61, +2.61 and +3.14), O −2.20 (principal values −2.52, −2.09 and −2.00).", "Static permittivity, with the ions free and the cell held: 12.7. Of the 9.07 that the ions add to the mean, 3.40 comes from the vibration at 309 cm⁻¹ (kinetic energy 71% O and 21% Ga), 1.12 from that at 365 cm⁻¹ (76% O and 23% Ga) and 1.02 from that at 107 cm⁻¹ (55% Ga, 31% Dy and 14% O). The polar vibrations' mean frequency, weighted by what each adds and taken over inverse squares, is 218 cm⁻¹. That leaves out those under 107 cm⁻¹, which together add only 0.07.", "Optical vibrations at Γ, without the longitudinal shift, run from 83 to 756 cm⁻¹, and number 237. The lowest one's kinetic energy is 83% Dy and 11% Ga, and the highest one's 100% O. With the field that a long polar wave brings, the polar vibrations reach 721 cm⁻¹ at most, so the highest frequency is still the 756 of one that isn't polar."]}, "run_times": {"this_calculation": ["Our DFT code, HSE06 DFPT Γ-point phonons with their ground state (80 atoms, 2×2×2 k-mesh): 9.9 h on 32 vCPUs (Intel Xeon).", "Our DFT code, r²SCAN DFPT Γ-point phonons with their ground state, 2 runs (80 atoms): 19 min (2×2×2 k-mesh) and 50 min (3×3×3 k-mesh) on 16 vCPUs.", "Our DFT code, HSE06 single point (80 atoms, 2×2×2 k-mesh): 9.0 min on 16 vCPUs (AMD EPYC).", "Our DFT code, HSE06 DFPT permittivity and Born charges with their ground state (80 atoms, 2×2×2 k-mesh): 39 min on 32 vCPUs (AMD EPYC).", "Together these used 358 vCPU-hours."]}}